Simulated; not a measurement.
{"material": "amorphous Zr₀.₉Al₀.₁O₁.₆₇N₀.₁₉ on Si", "family": "amorphous insulators on silicon, germanium and other cubic channels", "design": {"channel": "Si", "host": "Zr", "guest": "Al", "share": 0.1, "nitrogen": 0.1}, "what": "one cell of amorphous Zr₀.₉Al₀.₁O₁.₆₇N₀.₁₉", "formula": "Al4Zr32N6O61", "method": "Quenched from the melt with the learned potential PET-MAD, which also gave the vibrations, and relaxed with its cell in r²SCAN (our DFT code). The gap with vibrations is from one snapshot, so its difference from the gap at rest is noisy. A gap is at Γ. It passes over one filled level for every 20 anions, and up to as many empty ones that are spread over fewer than ten atoms. The optical permittivity is from r²SCAN in VASP.", "check_against_measurements": {"summary": "This method failed its check, against internal photoemission from one group on 12 channels and photoemission from seven groups on silicon. Between channels, a change in the insulator's conduction edge over the channel's valence edge was 0.68 eV off (root mean square), where 0.5 was allowed and predicting no change gives 0.70. A change of insulator was 0.69 eV off for electrons, against 0.64, and 0.87 for holes, against 0.92. Without silica, both were about twice as far off as predicting no change. Against internal photoemission, the conduction edges of insulators other than silica lay 0.5 eV too low on silicon, on average, and 0.5 eV too high on germanium. Barriers for holes were 0.7 eV too high on average, and Al₂O₃'s and HfO₂'s on silicon 0.9 to 2.3 eV too high. Nine of the alloy channels weren't compared, SiGe among them. The channel's gap, which the barrier for electrons subtracts, is unchecked, as are the density, the permittivity and the bonds.", "properties": {}}, "caveats": ["By our own rule, a cell is partly crystallised if its cations' strongest Bragg peak is over half a perfect crystal's. Glassy ones have 0.15 to 0.4 of it, and some lie between.", "The hybrid's gaps of these glasses can miss those of real films by about 2 eV either way. Silica's is 9.9 eV against a measured 8.9 (Afanas'ev and Stesmans, 2000)."], "quench_ps": 14.1, "partly_crystallised": false, "density_g_cm3": 5.075, "optical_permittivity_zz": 4.669, "gap_ev": {"r2scan": 3.744, "hse06": 4.67, "dielectric_dependent_pbe0": 5.122, "dielectric_dependent_pbe0_with_vibrations": 4.577}, "cations": {"Al": {"anions_around": 4.25, "median_bond_angstrom": 1.776}, "Zr": {"anions_around": 6.5, "median_bond_angstrom": 2.143}}, "largest_force_left_ev_angstrom": 0.049, "structure_from_learned_potential": {"lattice_angstrom": [[10.999, 0.0, 0.0], [0.0, 10.999, 0.0], [0.0, 0.0, 10.999]], "sites_fractional": [["O", 0.6017, 0.0755, 0.9313], ["O", 0.9284, 0.6255, 0.4837], ["O", 0.469, 0.3614, 0.4205], ["O", 0.9954, 0.5361, 0.2485], ["Zr", 0.6476, 0.4561, 0.7484], ["Zr", 0.5645, 0.3228, 0.2597], ["N", 0.8609, 0.5987, 0.7133], ["Zr", 0.0152, 0.074, 0.9735], ["O", 0.7362, 0.1737, 0.1539], ["O", 0.7531, 0.5243, 0.3588], ["Zr", 0.2081, 0.0705, 0.7341], ["O", 0.2555, 0.3726, 0.511], ["Zr", 0.311, 0.48, 0.3699], ["O", 0.0058, 0.0446, 0.7328], ["O", 0.6568, 0.8066, 0.9542], ["Zr", 0.7287, 0.3153, 0.0153], ["Zr", 0.9442, 0.0046, 0.557], ["Zr", 0.5649, 0.765, 0.1361], ["O", 0.0724, 0.8814, 0.4721], ["Zr", 0.4563, 0.2249, 0.9071], ["O", 0.4137, 0.43, 0.211], ["Zr", 0.8394, 0.8483, 0.1166], ["Zr", 0.0456, 0.3582, 0.172], ["Al", 0.1949, 0.7966, 0.5407], ["O", 0.3452, 0.6762, 0.7741], ["O", 0.3589, 0.1799, 0.7523], ["O", 0.9017, 0.2033, 0.5757], ["O", 0.5483, 0.6055, 0.7336], ["N", 0.2434, 0.7459, 0.0333], ["N", 0.6696, 0.4298, 0.148], ["Zr", 0.9067, 0.5601, 0.887], ["N", 0.7788, 0.041, 0.4555], ["O", 0.0161, 0.1837, 0.1192], ["Zr", 0.704, 0.1888, 0.5589], ["N", 0.9439, 0.3064, 0.3298], ["O", 0.1637, 0.6264, 0.4627], ["O", 0.3659, 0.3877, 0.9398], ["O", 0.7134, 0.2713, 0.3877], ["O", 0.667, 0.7252, 0.5258], ["O", 0.6196, 0.2997, 0.8502], ["Zr", 0.5078, 0.7538, 0.8463], ["Zr", 0.8465, 0.412, 0.4521], ["Zr", 0.1061, 0.2655, 0.4532], ["Al", 0.0377, 0.6432, 0.3648], ["O", 0.4845, 0.6476, 0.0141], ["O", 0.2912, 0.1271, 0.4827], ["O", 0.0089, 0.4205, 0.7978], ["Zr", 0.5538, 0.0658, 0.1203], ["O", 0.9021, 0.6729, 0.0499], ["Zr", 0.4898, 0.7236, 0.4454], ["Zr", 0.9689, 0.2398, 0.7421], ["O", 0.8713, 0.9464, 0.9586], ["O", 0.4657, 0.3985, 0.6856], ["O", 0.3827, 0.8747, 0.8945], ["O", 0.2415, 0.9092, 0.666], ["O", 0.8962, 0.4163, 0.0589], ["O", 0.8483, 0.8503, 0.6026], ["O", 0.0365, 0.7626, 0.2535], ["Zr", 0.1895, 0.3886, 0.8739], ["Zr", 0.8048, 0.5444, 0.1851], ["O", 0.8734, 0.1939, 0.8937], ["O", 0.9003, 0.9716, 0.235], ["O", 0.5413, 0.2543, 0.0756], ["Al", 0.3856, 0.5448, 0.6831], ["O", 0.1202, 0.7256, 0.6674], ["O", 0.0891, 0.9463, 0.0971], ["O", 0.4964, 0.1328, 0.2837], ["O", 0.1857, 0.3455, 0.2987], ["Zr", 0.388, 0.0116, 0.3841], ["Zr", 0.8454, 0.1455, 0.3001], ["O", 0.0687, 0.6629, 0.8886], ["O", 0.2266, 0.4881, 0.722], ["O", 0.7367, 0.3715, 0.6107], ["O", 0.741, 0.0544, 0.6918], ["O", 0.1223, 0.2111, 0.8754], ["O", 0.397, 0.5868, 0.5239], ["Zr", 0.208, 0.782, 0.8309], ["O", 0.017, 0.4093, 0.5383], ["O", 0.677, 0.9299, 0.1472], ["Zr", 0.3473, 0.5343, 0.08], ["O", 0.4902, 0.6709, 0.2796], ["Zr", 0.673, 0.9157, 0.5602], ["O", 0.1307, 0.212, 0.6378], ["O", 0.2434, 0.5883, 0.2261], ["O", 0.6008, 0.8723, 0.731], ["O", 0.3797, 0.0958, 0.0202], ["O", 0.329, 0.8299, 0.4523], ["Zr", 0.0568, 0.557, 0.6427], ["Zr", 0.0983, 0.6545, 0.0918], ["Zr", 0.2823, 0.9315, 0.058], ["Zr", 0.7142, 0.9679, 0.8538], ["O", 0.027, 0.0931, 0.3981], ["Al", 0.8196, 0.693, 0.5817], ["O", 0.2549, 0.9893, 0.2566], ["O", 0.5324, 0.1346, 0.5528], ["O", 0.7313, 0.7157, 0.1984], ["O", 0.5411, 0.9069, 0.4311], ["O", 0.7358, 0.4866, 0.9061], ["Zr", 0.0796, 0.9447, 0.2894], ["O", 0.4486, 0.9068, 0.1578], ["Zr", 0.3985, 0.2677, 0.5677], ["N", 0.1545, 0.4719, 0.0346], ["O", 0.1697, 0.9739, 0.8936]]}, "structure_after_r2scan": {"lattice_angstrom": [[11.239, 0.005, 0.049], [0.005, 11.08, 0.06], [0.049, 0.06, 10.74]], "sites_fractional": [["O", 0.596, 0.0811, 0.9238], ["O", 0.9515, 0.6303, 0.4803], ["O", 0.4702, 0.3581, 0.4266], ["O", 0.997, 0.539, 0.2333], ["Zr", 0.6441, 0.4629, 0.7446], ["Zr", 0.5629, 0.3226, 0.2612], ["N", 0.8666, 0.5963, 0.7025], ["Zr", 0.0094, 0.0717, 0.9625], ["O", 0.7306, 0.1706, 0.1464], ["O", 0.7699, 0.5359, 0.3682], ["Zr", 0.206, 0.0775, 0.7311], ["O", 0.2526, 0.3405, 0.5062], ["Zr", 0.3063, 0.4671, 0.3738], ["O", 0.9993, 0.0469, 0.7529], ["O", 0.6539, 0.8062, 0.9544], ["Zr", 0.7323, 0.3183, 0.0113], ["Zr", 0.9437, 0.0156, 0.5672], ["Zr", 0.5567, 0.7694, 0.1435], ["O", 0.0844, 0.905, 0.4868], ["Zr", 0.4604, 0.2336, 0.904], ["O", 0.4156, 0.4305, 0.2117], ["Zr", 0.8234, 0.8491, 0.1107], ["Zr", 0.0402, 0.3599, 0.1597], ["Al", 0.205, 0.8295, 0.5544], ["O", 0.346, 0.6613, 0.7946], ["O", 0.3334, 0.2052, 0.7636], ["O", 0.8884, 0.2016, 0.5825], ["O", 0.5444, 0.613, 0.7169], ["N", 0.2349, 0.7581, 0.037], ["N", 0.678, 0.4264, 0.1566], ["Zr", 0.9068, 0.563, 0.8814], ["N", 0.7758, 0.044, 0.448], ["O", 0.9956, 0.1899, 0.1091], ["Zr", 0.7047, 0.186, 0.5601], ["N", 0.9384, 0.3139, 0.3258], ["O", 0.1585, 0.5577, 0.4549], ["O", 0.3678, 0.3917, 0.944], ["O", 0.7142, 0.2737, 0.3868], ["O", 0.6793, 0.7229, 0.5173], ["O", 0.6214, 0.309, 0.8529], ["Zr", 0.5067, 0.7515, 0.8466], ["Zr", 0.8442, 0.4089, 0.4596], ["Zr", 0.0932, 0.2668, 0.4405], ["Al", 0.0557, 0.6264, 0.356], ["O", 0.481, 0.652, 0.0212], ["O", 0.323, 0.0988, 0.5113], ["O", 0.0198, 0.4307, 0.801], ["Zr", 0.5494, 0.0699, 0.1197], ["O", 0.9009, 0.6821, 0.0485], ["Zr", 0.4939, 0.7164, 0.4621], ["Zr", 0.9705, 0.256, 0.7379], ["O", 0.8606, 0.9555, 0.9564], ["O", 0.4658, 0.3991, 0.6952], ["O", 0.3854, 0.8702, 0.8981], ["O", 0.2529, 0.9109, 0.6844], ["O", 0.8938, 0.4258, 0.0489], ["O", 0.8584, 0.8492, 0.5883], ["O", 0.06, 0.7598, 0.264], ["Zr", 0.1985, 0.3845, 0.8694], ["Zr", 0.8049, 0.5484, 0.1858], ["O", 0.8669, 0.2169, 0.883], ["O", 0.8953, 0.9612, 0.232], ["O", 0.5396, 0.2587, 0.0758], ["Al", 0.3842, 0.5414, 0.686], ["O", 0.1469, 0.7166, 0.6524], ["O", 0.0894, 0.9648, 0.0981], ["O", 0.4981, 0.1315, 0.2906], ["O", 0.1786, 0.3376, 0.285], ["Zr", 0.3898, 0.9979, 0.3799], ["Zr", 0.844, 0.1453, 0.2919], ["O", 0.068, 0.6691, 0.8839], ["O", 0.2314, 0.4811, 0.7134], ["O", 0.7299, 0.3711, 0.6119], ["O", 0.7546, 0.0392, 0.6869], ["O", 0.1157, 0.2164, 0.8647], ["O", 0.39, 0.5777, 0.5222], ["Zr", 0.2155, 0.7805, 0.8345], ["O", 0.0065, 0.3904, 0.5601], ["O", 0.6663, 0.9312, 0.1481], ["Zr", 0.3448, 0.534, 0.0812], ["O", 0.494, 0.6739, 0.2917], ["Zr", 0.6835, 0.9093, 0.5532], ["O", 0.1085, 0.1729, 0.6093], ["O", 0.2427, 0.5844, 0.228], ["O", 0.5986, 0.8702, 0.7257], ["O", 0.3825, 0.0995, 0.0182], ["O", 0.3315, 0.8222, 0.4579], ["Zr", 0.0662, 0.5555, 0.6343], ["Zr", 0.0963, 0.6551, 0.0846], ["Zr", 0.2788, 0.9417, 0.0612], ["Zr", 0.7038, 0.9668, 0.8513], ["O", 0.0153, 0.0973, 0.3873], ["Al", 0.8319, 0.6925, 0.5671], ["O", 0.2468, 0.9892, 0.2625], ["O", 0.5415, 0.1454, 0.6024], ["O", 0.7217, 0.7138, 0.1943], ["O", 0.5402, 0.901, 0.4384], ["O", 0.7339, 0.498, 0.901], ["Zr", 0.0731, 0.9423, 0.2898], ["O", 0.4423, 0.9135, 0.1687], ["Zr", 0.4045, 0.2616, 0.5742], ["N", 0.1577, 0.4739, 0.0297], ["O", 0.1729, 0.9813, 0.895]]}, "run_times": ["r²SCAN and HSE06 on the channel's crystal in our DFT code (8 atoms): 26 s on 16 vCPUs (Intel Xeon).", "melt, quench and vibrations of the glass with PET-MAD, 6 runs (103 atoms): 1,138 to 2,050 s each on 4 vCPUs (AMD EPYC, Intel Xeon).", "r²SCAN relaxation of the glass in our DFT code, 6 runs (103 atoms): 181 to 484 s each on 16 vCPUs (AMD EPYC, Intel Xeon).", "levels of the glass in our DFT code, once with HSE06 and twice with dielectric-dependent PBE0, 6 runs (103 atoms): 314 to 489 s each on 16 vCPUs (Intel Xeon).", "melt and quench of the insulator on the channel with PET-MAD, 10 runs (217 atoms): 879 to 1,432 s each on 16 vCPUs (AMD EPYC).", "r²SCAN relaxation of the stack in our DFT code, 10 runs (217 atoms): 116 to 208 s each on 16 vCPUs (AMD EPYC, Intel Xeon)."]}